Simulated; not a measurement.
{"formula": "IrPtZnGa", "space_group": "Pmmm", "property": "orbital make-up of the electronic states", "method": {"name": "r²SCAN, with Löwdin's projections of the states", "program": "our DFT code", "known_error": "In our tests on 61 crystals, our DFT code and VASP agreed within 0.05 eV on a centre and 1 point on a share nine times in ten, but another choice of orbitals often changes a share by 10 to 60% of itself, and typically moves a centre by 0.1 eV, or by 0.3 for an early metal's d and 0.7 for a metal's p."}, "notes": ["Our DFT code projects the states on free atoms' orbitals, made orthogonal by Löwdin's method, and our own script averages over energy, so counts and shares are approximate.", "A shell's centre is the mean energy of the middle 80% of its filled states, over all its element's atoms, and its marks are the means around their 10% and 90% points. Its count includes its share of the bonds, so a formally empty shell has one too.", "In our tests against measurement (in arXiv:1505.05245 and arXiv:2007.11150), r²SCAN put the d states of Zn and Cd 1.6 to 3.2 eV too high.", "Energies are from the Fermi level, and states are counted down to −12 eV, or −17 for Zn 3d, Ga 4s and Ga 4p. A shell may have gaps between its marks, so its centre is a mean and needn't be a level. Weight in a distant band can pull a mark far out, and the centre too.", "Densities of states are of both spins, and are converged to about 5%, except beside narrow peaks and in dips. Those at the Fermi level are averaged over about 0.1 eV, so beside a steep edge they take in its tail.", "The rest of the states lies in shells that aren't named, such as most elements' outer s, or in no orbital, as between the atoms. Most metals' empty p shells aren't projected on, so their neighbours' counts and shares take in part of that weight.", "These states are calculated without spin–orbit coupling, which would split Ir 5d and Pt 5d."], "values": {"filled_shells": {"Ir 5d": {"electrons_per_atom": 8.3, "centre_eV": -2.86, "lower_mark_eV": -6.0, "upper_mark_eV": -1.1}, "Pt 5d": {"electrons_per_atom": 9.1, "centre_eV": -3.86, "lower_mark_eV": -6.5, "upper_mark_eV": -1.7}, "Zn 3d": {"electrons_per_atom": 10.0, "centre_eV": -7.55, "lower_mark_eV": -8.0, "upper_mark_eV": -6.3}, "Ga 4s": {"electrons_per_atom": 1.2, "centre_eV": -8.08, "lower_mark_eV": -10.5, "upper_mark_eV": -3.0}, "Ga 4p": {"electrons_per_atom": 2.4, "centre_eV": -5.05, "lower_mark_eV": -8.6, "upper_mark_eV": -1.6}}, "states_at_the_fermi_level_per_eV_per_atom": 0.27, "mean_states_per_eV_per_atom_in_ranges_from_the_fermi_level": {"−1.5 to 0 eV": 0.44, "−0.3 to 0 eV": 0.26, "0 to 0.3 eV": 0.25, "0 to 1.5 eV": 0.3}, "shares_at_the_fermi_level_percent": {"Ir 5d": 47, "Ga 4p": 15, "Pt 5d": 12, "Ga 4s": 6, "Zn 3d": 1, "the rest": 19}, "states_at_the_fermi_level_per_eV_per_atom_of_its_element": {"Ir 5d": 0.5, "Pt 5d": 0.13, "Zn 3d": 0.01, "Ga 4s": 0.062, "Ga 4p": 0.16}}, "structure": {"cell": {"a": 3.353, "b": 4.06, "c": 4.119}, "sites": [["Ir", "1a", 0, 0, 0], ["Pt", "1g", 0, 0.5, 0.5], ["Zn", "1d", 0.5, 0, 0.5], ["Ga", "1f", 0.5, 0.5, 0]], "relaxed_in": "r²SCAN", "starting_structure": "a calculated one from the Alexandria database"}, "ground_state": {"method": "r²SCAN", "program": "our DFT code", "energy_above_hull_meV_per_atom": 48, "magnetic_order": "none"}, "notes_on_the_results": {"notes": ["Within 1.5 eV of the Fermi level the density of states, per eV and atom and averaged over about 0.1 eV, is highest (1.06) at −1.40 eV. Within 1.5 eV of the Fermi level it is lowest (0.19) at +0.50 eV."]}, "run_times": {"this_property": ["Our DFT code, r²SCAN single point with density of states (4 atoms, 891 k-points, 5,120-point k-mesh for the density of states): 34 s on 4 vCPUs (AMD EPYC)."]}}